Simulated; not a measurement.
{"formula": "Ni5O8", "space_group": "C2/m", "property": "refractive index and optical absorption", "method": {"name": "r²SCAN+U by independent particles, moved to HSE06's gap, without excitons, local fields, phonons or spin–orbit coupling", "program": "dft", "known_error": "We have no test on magnets, and in our tests on 54 other crystals with direct gaps over 1.2 eV, it missed the refractive index measured below the gap by 3% on average."}, "notes": ["In a magnet one shift for all transitions is crude, and those within an ion's own shell, which colour many such crystals, are missing.", "The onsets share the error of HSE06's gap. In our tests on 44 magnetic insulators of 3d metals, HSE06 missed the measured gap, mostly an edge of absorption, by 0.7 eV on average, and was usually too wide.", "Coordinates of k are in the reciprocal axes of the conventional cell.", "The remaining notes are on the crystal's structure and ground state.", "In our tests on oxides of divalent Mn or Ni, the gap in r²SCAN with a U was mostly too narrow, by up to 1.8 eV.", "r²SCAN+U can choose the wrong magnetic order, or give one to a crystal that really has none."], "values": {"refractive_index_at_long_wavelengths": 2.98, "electronic_permittivity": 8.88, "refractive_index_at_589_nm": 3.58, "refractive_index_at_589_nm_by_polarisation": {"at 21° from a": 3.39, "along b": 3.55, "at 28° from c": 3.78}, "birefringence_at_long_wavelengths": 0.177, "birefringence_at_589_nm": 0.396, "abbe_number": null, "onset_of_direct_absorption_at_1_per_μm_eV": 2.34, "onset_above_band_gap_eV": 0.21, "onset_of_direct_absorption_at_10_per_μm_eV": 2.44, "direct_absorption_at_589_nm_per_μm": 0, "efficiency_of_an_ideal_solar_cell_0.5_μm_thick_by_direct_absorption_percent": 14.0}, "structure": {"cell": {"a": 9.287, "b": 5.593, "c": 4.774, "beta": 97.24}, "sites": [["Ni", "2a", 0, 0, 0], ["Ni", "4h", 0, 0.252, 0.5], ["Ni", "4i", 0.2908, 0, 0.9367], ["O", "4i", 0.1034, 0, 0.354], ["O", "4i", 0.3897, 0, 0.6069], ["O", "8j", 0.1165, 0.2285, 0.8511]], "relaxed_in": "r²SCAN+U (U = 2.4 eV on Ni)", "starting_structure": "a guess, made by putting other elements into another crystal's structure, and relaxing or resizing it with learned potentials"}, "ground_state": {"method": "r²SCAN+U", "program": "dft", "energy_above_hull_meV_per_atom": 83, "magnetic_order": "antiferromagnetic"}, "notes_on_the_results": {"notes": ["Every transition is moved up by 1.03 eV, which makes the least direct gap 2.33 eV, as in HSE06. The band gap in HSE06 is 2.13 eV, and without phonons nothing is absorbed between the two.", "The transition across r²SCAN+U's least direct gap, at a point near k = (0.37, 0.42, 0.26), is weak: its Kane energy 2|p|²/m is 0.08 eV, as a mean over polarisations. No transition at that point up to 3.0 eV higher has a mean Kane energy of 1 eV.", "The polarisations' onsets lie close together: their spread, from where one reaches 1 per μm to where all do, is 0.04 eV.", "Up to 9 eV, the mean ε₂, smoothed, has a peak of 14 at 3.6 eV.", "The mean index rises by 0.7082 from 656 to 486 nm, for an Abbe number of 3.6, which doesn't count, since the crystal absorbs at or near those wavelengths.", "Sunlight (AM1.5G) offers 11.9 mA/cm² above the band gap of 2.13 eV, of which a film 500 nm thick on a mirror, with no reflection at its front, absorbs 8.3. With only the radiative loss of a perfect absorber with that gap, a film's efficiency would be 14.0%."]}, "run_times": {"this_property": ["HSE06 single point with band energies (13 atoms, 60 k-points, bands at 7 k-points, spin-polarised): 2.1 min on 16 vCPUs (AMD EPYC).", "r²SCAN+U single point with independent-particle optics, 2 runs (13 atoms, 320 k-points, spin-polarised): 49 s (1 k-point for the optics, 42 empty bands) and 4.3 min (57 empty bands) on 16 vCPUs (AMD EPYC).", "Together these used 1.9 vCPU-hours."]}}